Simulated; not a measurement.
{"formula": "GaSbS3", "space_group": "P2_1/c", "property": "Mössbauer parameters", "of": {"nucleus": "121Sb"}, "method": {"name": "r²SCAN+rVV10", "program": "dft", "known_error": "In our tests its isomer shifts missed 16 measured ones by 0.5 mm/s on average, and its quadrupole couplings missed 83 measured ones of various elements, three of them Sb's, by 10% in the median."}, "notes": ["The parameters are for atoms at rest. Velocities are for the γ ray of 37.13 keV. The coupling is eQVzz, for the ground level's tabulated quadrupole moment Q of −543 mb (Stone, IAEA, INDC(NDS)-0833, 2021).", "The isomer shift is against InSb, from the density at the nucleus by a straight line that is fitted to the measured shifts of 16 sites. In our tests that line put InSb itself at +0.47 mm/s, and not at zero. How well it ranks similar crystals hasn't been tested.", "Spin–orbit coupling is left out, which can move the gradients at and beside Sb. In our tests it moved some heavy elements' by next to nothing, and Bi's in Bi₂Se₃ by over half.", "The remaining notes are on the crystal's structure and ground state.", "The gap in r²SCAN+rVV10 is typically 20 to 30% too narrow, by our tests."], "caution": "The crystal's structure or ground state is in some doubt; see the notes after the results.", "values": {"sites": {"Sb": {"isomer_shift_mm_per_s": -5.18, "quadrupole_coupling_mm_per_s": 10.73, "Vzz_1e21_V_per_m2": -24.5, "asymmetry": 0.47, "Vzz_axis": "at 44° to its shortest bond (to S)"}}}, "structure": {"cell": {"a": 8.547, "b": 6.133, "c": 10.462, "beta": 117.97}, "sites": [["Ga", "4e", 0.0899, 0.2412, 0.0622], ["Sb", "4e", 0.2882, 0.7271, 0.7732], ["S", "4e", 0.0252, 0.0754, 0.8446], ["S", "4e", 0.195, 0.5977, 0.0273], ["S", "4e", 0.367, 0.1452, 0.2378]], "relaxed_in": "r²SCAN+rVV10", "starting_structure": "a calculated one from the Alexandria database"}, "ground_state": {"method": "r²SCAN+rVV10", "program": "dft", "energy_above_hull_meV_per_atom": 79, "magnetic_order": "none"}, "notes_on_the_results": {"notes": ["By Löwdin's projections, Sb's valence shell holds 1.82 s and 2.36 p electrons, of which the p orbital along the axis of Vzz holds 0.93 electrons, and the two across it 0.72 each on average. These counts move charge from anions to cations, so they compare only between sites with like neighbours, and to about 0.03 electron. In our tests such counts followed large changes of a gradient, but not always those of about 10%. In a few test crystals an s electron was worth about −19 mm/s of shift, and a p electron +1.", "The remaining notes are on the crystal's structure and ground state.", "Another structure of this formula, one built by analogy with a form of InSbS₃, in space group Pnma, lies 45 meV per atom below the crystal."]}, "run_times": {"this_property": ["r²SCAN+rVV10 single point with electric field gradients (20 atoms, 90 k-points): 15 s on 16 vCPUs (AMD EPYC).", "r²SCAN+rVV10 single point (20 atoms, 90 k-points): 20 s on 16 vCPUs (AMD EPYC).", "Together these used 9.3 vCPU-minutes."]}}